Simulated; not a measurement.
{"formula": "Ba4Sb2O", "space_group": "I4mm", "property": "refractive index and optical absorption", "method": {"name": "r²SCAN+rVV10 by independent particles, moved to HSE06's gap, without excitons, local fields, phonons or spin–orbit coupling", "program": "dft", "known_error": "In our tests on 54 crystals with direct gaps over 1.2 eV, it missed the refractive index measured below the gap by 3% on average, while Abbe numbers were about a quarter too high, and absorption near the edge was often only half the measured."}, "notes": ["If p, d or f levels of Sb form a band edge, spin–orbit coupling mixes them, which can shrink the spread between polarisations.", "The onsets share the error of HSE06's gap. In our tests on 150 semiconductors to which it gave 1 to 4 eV, HSE06 missed the measured gap by 0.3 eV on average, and was up to about 1 eV too narrow in ionic ones.", "Coordinates of k are in the reciprocal axes of the conventional cell.", "The remaining notes are on the crystal's structure and ground state.", "Without spin–orbit coupling, a narrow gap in r²SCAN+rVV10 of a compound of Sb, Te, Hg or Tl can be too wide as well as too narrow.", "With spin–orbit coupling a gap in r²SCAN+rVV10 is usually too narrow, so it needn't be nearer the real one than the gap without."], "caution": "Some of these results are doubtful; see the notes after them.", "structure": {"cell": {"a": 5.221, "c": 18.496}, "sites": [["Ba", "2a", 0, 0, 0], ["Ba", "2a", 0, 0, 0.3454], ["Ba", "4b", 0, 0.5, 0.1652], ["Sb", "2a", 0, 0, 0.5298], ["Sb", "2a", 0, 0, 0.8033], ["O", "2a", 0, 0, 0.1463]], "relaxed_in": "r²SCAN+rVV10", "starting_structure": "a guess, made by putting other elements into another crystal's structure, and relaxing or resizing it with learned potentials"}, "values": {"refractive_index_at_long_wavelengths": 2.82, "electronic_permittivity": 7.98, "refractive_index_at_589_nm": 3.41, "refractive_index_at_589_nm_by_polarisation": {"across c": 3.21, "along c": 3.79}, "birefringence_at_long_wavelengths": 0.043, "birefringence_at_589_nm": 0.571, "abbe_number": null, "onset_of_direct_absorption_at_1_per_μm_eV": 1.19, "onset_above_band_gap_eV": 0.03, "onset_of_direct_absorption_at_10_per_μm_eV": 2.09, "direct_absorption_at_589_nm_per_μm": 10, "efficiency_of_an_ideal_solar_cell_0.5_μm_thick_by_direct_absorption_percent": 31.8}, "ground_state": {"method": "r²SCAN+rVV10", "program": "dft", "energy_above_hull_meV_per_atom": 0, "magnetic_order": "none"}, "notes_on_the_results": {"notes": ["Every transition is moved up by 0.25 eV, which makes the least direct gap 1.17 eV, as in HSE06. That is also its band gap.", "The transition across r²SCAN+rVV10's least direct gap, at the zone-boundary point k = (0, 0, 1), is allowed: its Kane energy 2|p|²/m is 2.87 eV, as a mean over polarisations (4.3 across c and 0.00 along c). That is summed over the 2 transitions within about 0.03 eV of the lowest.", "Some polarisation reaches 1 per μm at 1.18 eV, and at 1.80 eV all of them do, a spread of 0.62 eV. By axis, it is first reached at 1.18 eV across c and 1.80 eV along c.", "Up to 8 eV, the mean ε₂, smoothed, has peaks of 9.2 at 2.8 eV and 8.3 at 4.7 eV.", "Light of 589 nm lies above the direct gap, so the index there is the real part of a complex one, which we haven't tested and which can change fast with the wavelength. The mean index rises by 0.1971 from 656 to 486 nm, for an Abbe number of 12.3, which doesn't count, since the crystal absorbs at or near those wavelengths.", "Sunlight (AM1.5G) offers 41.6 mA/cm² above the band gap of 1.17 eV, of which a film 500 nm thick on a mirror, with no reflection at its front, absorbs 39.6. With only the radiative loss of a perfect absorber with that gap, a film's efficiency would be 31.8%.", "Spin–orbit coupling, which is left out, narrows the least direct gap by 0.21 eV, and may move the onsets by as much."]}, "run_times": {"this_property": ["HSE06 single point with band energies (7 atoms, 75 k-points, bands at 2 k-points): 33 s on 16 vCPUs (AMD EPYC).", "r²SCAN+rVV10 single point with independent-particle optics, 2 runs (7 atoms, 147 k-points): 24 s (1 k-point for the optics, 33 empty bands) and 3.2 min (64 empty bands) on 4 vCPUs (AMD EPYC).", "Together these used 23 vCPU-minutes."]}}